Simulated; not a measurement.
{"formula": "LiCaGdS3", "space_group": "C2/m", "property": "band gap", "method": {"name": "HSE06, without phonons or spin–orbit coupling", "program": "dft", "known_error": "In our tests on 150 semiconductors to which it gave 1 to 4 eV, HSE06 missed the measured gap by 0.3 eV on average, and was up to about 1 eV too narrow in ionic ones."}, "notes": ["HSE06 with spin–orbit coupling isn't set up here for magnets.", "Coordinates of k are in the reciprocal axes of the conventional cell.", "The remaining notes are on the crystal's structure and ground state.", "r²SCAN can choose the wrong magnetic order, or give one to a crystal that really has none."], "values": {"band_gap_eV": 2.38, "gap_type": "indirect", "valence_top_at": "Γ", "conduction_bottom_at": "zone-boundary point k = (1, 0, 0)", "least_direct_gap_eV": 2.63, "least_direct_gap_at": "zone-boundary point k = (1, 0, 0)", "band_gap_with_spin_orbit_eV": null}, "structure": {"cell": {"a": 16.925, "b": 3.893, "c": 8.114, "beta": 104.29}, "sites": [["Li", "4i", -0.0017, 0, 0.6998], ["Ca", "4i", 0.3701, 0, 0.9355], ["Gd", "4i", 0.3338, 0, 0.4044], ["S", "2a", 0, 0, 0], ["S", "2d", 0, 0.5, 0.5], ["S", "4i", 0.166, 0, 0.3505], ["S", "4i", 0.1761, 0, 0.8325]], "relaxed_in": "r²SCAN", "starting_structure": "a calculated one from the Open Quantum Materials Database"}, "ground_state": {"method": "r²SCAN", "program": "dft", "energy_above_hull_meV_per_atom": 40, "band_gap_eV": 1.88, "magnetic_order": "antiferromagnetic"}, "run_times": {"this_property": ["HSE06 single point with band energies (12 atoms, 36 k-points, bands at 4 k-points, spin-polarised): 92 s on 16 vCPUs (Intel Xeon)."]}}